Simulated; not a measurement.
{"formula": "Cu2Sb", "space_group": "C2/m", "property": "orbital make-up of the electronic states", "method": {"name": "r²SCAN+rVV10, with Löwdin's projections of the states", "program": "our DFT code", "known_error": "In our tests on 61 crystals, our DFT code and VASP agreed within 0.05 eV on a centre and 1 point on a share nine times in ten, but another choice of orbitals often changes a share by 10 to 60% of itself, and typically moves a centre by 0.1 eV, or by 0.3 for an early metal's d and 0.7 for a metal's p."}, "notes": ["Our DFT code projects the states on free atoms' orbitals, made orthogonal by Löwdin's method, and our own script averages over energy, so counts and shares are approximate.", "A shell's centre is the mean energy of the middle 80% of its filled states, over all its element's atoms, and its marks are the means around their 10% and 90% points. Its count includes its share of the bonds, so a formally empty shell has one too.", "Energies are from the Fermi level, and states are counted down to −12 eV, or −17 for Sb 5s and Sb 5p. A shell may have gaps between its marks, so its centre is a mean and needn't be a level. Weight in a distant band can pull a mark far out, and the centre too.", "Densities of states are of both spins, and are converged to about 5%, except beside narrow peaks and in dips. Those at the Fermi level are averaged over about 0.1 eV, so beside a steep edge they take in its tail.", "The rest of the states lies in shells that aren't named, such as most elements' outer s, or in no orbital, as between the atoms. Most metals' empty p shells aren't projected on, so their neighbours' counts and shares take in part of that weight.", "These states are calculated without spin–orbit coupling, which would split Sb 5p."], "caution": "The crystal's structure or ground state is in some doubt; see the notes after the results.", "values": {"filled_shells": {"Cu 3d": {"electrons_per_atom": 9.8, "centre_eV": -3.27, "lower_mark_eV": -4.6, "upper_mark_eV": -2.1}, "Sb 5s": {"electrons_per_atom": 1.8, "centre_eV": -9.41, "lower_mark_eV": -11.6, "upper_mark_eV": -2.5}, "Sb 5p": {"electrons_per_atom": 3.7, "centre_eV": -3.7, "lower_mark_eV": -6.8, "upper_mark_eV": -0.6}}, "states_at_the_fermi_level_per_eV_per_atom": 0.31, "mean_states_per_eV_per_atom_in_ranges_from_the_fermi_level": {"−1.5 to 0 eV": 0.43, "−0.3 to 0 eV": 0.33, "0 to 0.3 eV": 0.31, "0 to 1.5 eV": 0.27}, "shares_at_the_fermi_level_percent": {"Sb 5p": 53, "Cu 3d": 22, "Sb 5s": 5, "the rest": 20}, "states_at_the_fermi_level_per_eV_per_atom_of_its_element": {"Cu 3d": 0.1, "Sb 5s": 0.048, "Sb 5p": 0.49}}, "structure": {"cell": {"a": 8.301, "b": 3.942, "c": 6.338, "beta": 104.1}, "sites": [["Cu", "4i", 0.1014, 0, 0.1847], ["Cu", "4i", 0.3833, 0, 0.0816], ["Sb", "4i", 0.1796, 0, 0.6771]], "relaxed_in": "r²SCAN+rVV10", "starting_structure": "a calculated one from the Alexandria database"}, "ground_state": {"method": "r²SCAN+rVV10", "program": "our DFT code", "energy_above_hull_meV_per_atom": 89, "magnetic_order": "none"}, "notes_on_the_results": {"notes": ["Within 1.5 eV of the Fermi level the density of states, per eV and atom and averaged over about 0.1 eV, is highest (0.53) at the lower end of that range. Within 1.5 eV of the Fermi level it is lowest (0.19) at +0.85 eV.", "The remaining notes are on the crystal's structure and ground state.", "The crystal's strongest bonds, judged by their lengths, formed layers before its relaxation, and now form a three-dimensional network.", "Started from a learned potential's guess instead, DFT relaxes the crystal into another form, with space group R-3m and 18.33 Å³ per atom, which is 5 meV per atom lower.", "Another structure of this formula, a measured one (COD 9008317) in space group P4/nmm, lies 66 meV per atom below the crystal."]}, "run_times": {"this_property": ["Our DFT code, r²SCAN+rVV10 single point with density of states (6 atoms, 600 k-points, 3,971-point k-mesh for the density of states): 23 s on 16 vCPUs (AMD EPYC)."]}}